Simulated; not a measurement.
{"what": "The passage of one He atom from the gas through monolayer 1H-MoTe₂ with one Te vacancy in the upper face.", "series": ["Gases through monolayer 1H-MoTe₂ with one Te vacancy in the upper face (the gas changes)", "He through openings in monolayer 1H-MoTe₂ (the opening changes)", "He through sheets with one chalcogen vacancy in the upper face (the sheet changes)"], "method": "Plane-wave PAW DFT in VASP 6.6.1, with Gaussian smearing of 0.01 eV, and a correction of the energy for the cell's dipole. Structures, and every value that names no other method, are from r²SCAN+rVV10 on Γ alone, at its own lattice constant. Structures, paths and vibrations are on quicker settings (450 eV, coarser grids and softer datasets), and the values under energies are single points at 500 eV. At each minimum and top the next lower total moment was tried too. So was the next higher, if the free guest and the empty sheet have that much, if moments were opposed, or if the gap for turning a spin was under 1.2 eV. Where a low-lying state had two or more unpaired electrons on separate atoms, one start with those opposed was tried as well. The values of HSE06+D3(BJ), rev-vdW-DF2, RPBE+D3(0) are single points at those structures, from r²SCAN+rVV10's lowest spin state and any of another total within 0.4 eV, and not their own minima or saddles. HSE06's coarse exchange grid moves a helium atom's energy with its place, so each of its values counts from the lone atom at that same place. D3 is added by the library dftd3, with no three-body term. Each value under energies includes the change that r²SCAN+rVV10 gave on a shifted 2×2 k-mesh. The periodic cell is neutral, with one guest, and the sheet free-standing, with no substrate or field. Spin is collinear, with no spin–orbit coupling. Energies are static, with no zero-point or thermal terms, except where they say so.", "search": "The learned potential PET-MAD-S 1.6 proposed the structures. It relaxed the gas from 36 random places and turns within the sheet, each at a fixed height and within 2.2 Å of the defect's middle, and from ten above it. From 6 of the lowest of those in which the gas and the sheet stayed whole, it pulled the gas out to both sides, which gave 6 whole ways through. r²SCAN+rVV10 followed the lowest from end to end, by our own optimiser: each image was relaxed across the path, with a spring to its proposed place, and the saddles of any highest humps were then converged with no spring. A saddle's order was tested only in the gas's own vibrations. Minima were relaxed in r²SCAN+rVV10 with every atom free and the cell fixed. No way was tried on which the gas comes out in pieces or changes atoms with the sheet, and reactions weren't searched for, so a lower route or minimum may exist.", "lab_check": "This kind missed four of its five marks against measurements, in r²SCAN+rVV10, one of them only for want of two rates. The barriers out of bilayer silica's cage for Ar, Kr and Xe are 1% under, 11% over and 22% over those that we infer from release temperatures on Ru (Zhong et al., Adv. Funct. Mater. 29, 1806583), so their rise from Ar to Xe is 57% too steep. Ten wells on graphene are 19% deeper in all than values scaled from graphite's, and neon's twice as deep. Three wells' heights are within 4%. Of twelve measured limits on rates through perfect sheets, ten are met, and for two we have no rate. We found no measured barrier for a known vacancy, boundary or hole, so those are unchecked.", "known_errors": "The search can miss a lower path or minimum. Eight random cases were searched again, harder and from another seed: seven gave the same within 2 meV, and one a top 16% higher. In cells 1.8 times as large, three cases on graphene and h-BN had tops and wells within 7%. The other functionals are at the main one's lattice constant, so part of their spread is strain. In graphene and h-BN, RPBE gains about 0.8 eV for each Å by which the sheet's bonds lengthen in all, which can be most of a low barrier, and rev-vdW-DF2 a third of that. On the chalcogenides that turns the relaxations' noise into up to 0.01 eV, or all of helium's well. ", "definitions": "Energies count from the free, relaxed gas and the empty sheet, unless they say otherwise. The path runs from above the sheet to below it. A height is that of the gas's centre of mass over the sheet's middle plane, as that lies about the opening. A well is a minimum in which the gas is whole, and none of its atoms lies within 1.2 times their covalent radii's sum of one of the sheet's. A minimum that fails that test counts as bonded, but for a noble gas's. The energy that is simply called the well's is that of the lowest before the path's first hump, or where the faces are alike, of any deeper one after its last, whose mirror image would come first. One within the opening is any between the first and last humps, and can lie outside the sheet. The contacts are the shortest, and the tightest for the atoms' covalent radii, and needn't be whole shells. An element's widening is the mean move, away from the gas and within the sheet's plane, of its atom that is nearest to the gas and any up to 0.3 Å further.", "empty_sheet": {"cell": "Mo21Te41", "lattice_constant_A": 3.545, "faces_are_alike": false, "widest_straight_channel_radius_to_the_nuclei_A": 1.94, "cell_moment_muB": 0, "gap_between_the_cells_levels_at_Γ_eV": {"r²SCAN+rVV10": 0.98, "HSE06+D3(BJ)": 1.37}, "about": "It was relaxed from the lowest form that an earlier search, in our DFT code, had found from starts near the plain cut. One whose atoms have hopped to other sites could be lower.", "largest_move_as_the_opening_relaxed_A": 0.21}, "free_gas": {"moment_muB": 0}, "energies": {"top_over_the_free_gas_eV": {"r²SCAN+rVV10": 3.79, "HSE06+D3(BJ)": 3.59, "rev-vdW-DF2": 3.9, "RPBE+D3(0)": 3.98}, "well_over_the_free_gas_eV": {"r²SCAN+rVV10": -0.019, "HSE06+D3(BJ)": -0.029, "rev-vdW-DF2": -0.028, "RPBE+D3(0)": -0.037}, "top_over_the_well_eV": {"r²SCAN+rVV10": 3.81, "HSE06+D3(BJ)": 3.62, "rev-vdW-DF2": 3.93, "RPBE+D3(0)": 4.02}}, "the_gas's_vibrations_per_cm": {"about": "Harmonic, with the sheet held still, and negative where imaginary. Those under about 100 are within the noise.", "at_the_top": [605, 677], "along_the_path": -397}, "what_zero_point_energy_would_add_to_the_top_eV": 0.079, "rates": {"about": "Passages a second through one opening, from the gas at 1 bar, by harmonic transition-state theory with no tunnelling: the prefactor times exp(−top/kT). The prefactor has the ideal gas's free energy, and its vibrations and zero-point energy, free and at the top, with the sheet held still and soft or imaginary modes taken as at least 50 cm⁻¹. It counts one saddle, however many alike there are, and assumes that the opening is empty, so it's rough, by a factor of ten or more. A method whose rate would exceed that at which the gas arrives at the channel is left out.", "at_25_C": {"the_gas's_entropy_J_per_mol_K": 126, "log10_of_arrivals_per_s": 9.0, "log10_of_the_prefactor_per_s": 6.0, "log10_of_the_rate_per_s": {"r²SCAN+rVV10": -58.1, "HSE06+D3(BJ)": -54.7, "rev-vdW-DF2": -59.9, "RPBE+D3(0)": -61.3}, "spread_in_decades": 6.6}, "at_400_C": {"the_gas's_entropy_J_per_mol_K": 143, "log10_of_arrivals_per_s": 8.8, "log10_of_the_prefactor_per_s": 6.4, "log10_of_the_rate_per_s": {"r²SCAN+rVV10": -22.0, "HSE06+D3(BJ)": -20.5, "rev-vdW-DF2": -22.8, "RPBE+D3(0)": -23.4}, "spread_in_decades": 2.9}}, "well_before_the_top": {"height_A": 4.34, "from_the_axis_A": 0.05, "closest_contacts_A": ["He to Te 4.14", "He to Te 4.15", "He to Te 4.18", "He to Te 4.19", "He to Te 4.21", "He to Te 4.23"], "bader_charge_e": -0.01, "largest_move_of_a_sheet_atom_A": 0.0, "cell_moment_muB": 0, "gap_between_the_cells_levels_at_Γ_eV": {"r²SCAN+rVV10": 0.97, "HSE06+D3(BJ)": 1.37}}, "top_of_the_path": {"height_A": -1.05, "from_the_axis_A": 2.05, "closest_contacts_A": ["He to Mo 2.39", "He to Mo 2.43", "He to Mo 2.43", "He to Te 2.37", "He to Te 2.38", "He to Te 2.38"], "bader_charge_e": -0.13, "widening_A": {"Mo": 0.2, "Te": 0.23}, "largest_move_of_a_sheet_atom_A": 0.28, "cell_moment_muB": {"r²SCAN+rVV10": 0.0, "HSE06+D3(BJ)": 2.0, "rev-vdW-DF2": 0.0, "RPBE+D3(0)": 0.0}, "largest_opposed_moments_in_the_atoms'_spheres_muB": {"r²SCAN+rVV10": [1.02, -1.04], "HSE06+D3(BJ)": [1.42, -1.02], "rev-vdW-DF2": [0.53, -0.54], "RPBE+D3(0)": [0.68, -0.69]}, "gap_between_the_cells_levels_at_Γ_eV": {"r²SCAN+rVV10": 0.71, "HSE06+D3(BJ)": 0.96}, "energy_of_deforming_the_sheet_alone_eV": 0.89}, "path": {"about": "In r²SCAN+rVV10 on the quicker settings and the coarser mesh, with the smearing's entropy. Here energies count from the first image, in which the gas is already near the sheet, at about -0.01 eV from the free gas. The images include the saddles that were climbed. The others are only roughly relaxed, on springs, and can lie a few per cent over those. Of two humps that mirror each other only one was climbed. ", "images_eV": [0.0, -0.01, 0.0, 0.04, 0.15, 0.44, 0.89, 1.41, 1.88, 2.57, 2.92, 3.36, 3.83, 3.74, 2.82, 1.8, 1.02, 0.49, 0.18, 0.06, 0.01], "saddles": [{"height_A": -1.05, "eV": 3.83}]}, "structures": {"about": "Cartesian positions in Å, from r²SCAN+rVV10, of the guest and then of 24 of the sheet's atoms about its way.", "cell": [[15.951, 3.07, 0.0], [-10.634, 12.279, 0.0], [0.0, 0.0, 18.0]], "empty": ["Mo -1.62 0.95 -0.09", "Te 0.00 0.00 -2.00", "Te -1.71 2.95 1.76", "Te -1.78 3.03 -1.82", "Mo 3.49 -2.02 -0.03", "Te 5.27 -3.04 1.78", "Te 5.31 -3.07 -1.78", "Mo 1.63 0.93 -0.09", "Te 3.41 0.00 1.76", "Te 3.52 0.03 -1.82", "Mo 0.00 4.03 -0.03", "Te 1.71 2.94 1.76", "Te 1.79 3.02 -1.81", "Mo 5.29 1.02 0.01", "Mo 3.53 4.06 0.02", "Mo -3.49 -2.02 -0.03", "Te -1.70 -2.96 1.76", "Te -1.73 -3.06 -1.82", "Te -3.40 0.01 1.76", "Te -3.51 0.03 -1.81", "Mo 1.75 -5.09 0.02", "Mo -0.01 -1.88 -0.09", "Te 1.69 -2.95 1.76", "Te 1.73 -3.06 -1.81"], "well_before_the_top": ["He 0.04 -0.03 4.19", "Mo -1.63 0.95 -0.09", "Te 0.00 0.00 -2.00", "Te -1.71 2.95 1.76", "Te -1.79 3.03 -1.82", "Mo 3.49 -2.02 -0.03", "Te 5.27 -3.04 1.78", "Te 5.31 -3.07 -1.78", "Mo 1.63 0.94 -0.09", "Te 3.41 0.00 1.76", "Te 3.52 0.03 -1.82", "Mo 0.00 4.03 -0.03", "Te 1.71 2.94 1.76", "Te 1.79 3.03 -1.81", "Mo 5.29 1.02 0.01", "Mo 3.53 4.06 0.02", "Mo -3.49 -2.02 -0.03", "Te -1.70 -2.96 1.76", "Te -1.73 -3.06 -1.82", "Te -3.40 0.01 1.76", "Te -3.51 0.03 -1.81", "Mo 1.75 -5.09 0.02", "Mo -0.01 -1.88 -0.09", "Te 1.69 -2.95 1.76", "Te 1.73 -3.06 -1.81"], "top_of_the_path": ["He 1.78 -1.03 -1.21", "Mo -1.76 1.02 -0.07", "Te -0.17 0.09 -1.96", "Te -1.72 2.99 1.79", "Te -1.82 3.08 -1.81", "Mo 3.61 -2.09 -0.11", "Te 5.29 -3.04 1.78", "Te 5.38 -3.11 -1.85", "Mo 1.72 1.18 -0.20", "Te 3.44 0.01 1.61", "Te 3.74 0.12 -1.89", "Mo 0.00 4.04 -0.04", "Te 1.70 2.98 1.78", "Te 1.79 3.16 -1.93", "Mo 5.39 1.08 0.00", "Mo 3.51 4.07 0.01", "Mo -3.49 -2.02 -0.02", "Te -1.73 -2.99 1.79", "Te -1.84 -3.13 -1.92", "Te -3.43 -0.01 1.80", "Te -3.58 0.04 -1.80", "Mo 1.76 -5.21 0.02", "Mo -0.16 -2.08 -0.19", "Te 1.71 -2.98 1.62", "Te 1.77 -3.31 -1.88"]}, "run_times": ["r²SCAN+rVV10 relaxations of the perfect sheet's unit in VASP, at eight lattice constants (3 atoms): 401 s on 32 vCPUs (AMD EPYC).", "r²SCAN+rVV10 relaxation in VASP, with any trials of other spin states, 5 runs (62 to 63 atoms): 930 to 1,732 s each on 32 vCPUs (AMD EPYC, Intel Xeon).", "a search for resting places and paths, by the learned potential PET-MAD-S 1.6 (63 atoms): 290 s on 8 vCPUs (AMD EPYC).", "r²SCAN+rVV10 relaxation of one image across its path, in VASP, 21 runs (63 atoms): 499 to 1,940 s each on 16 vCPUs (AMD EPYC, Intel Xeon).", "r²SCAN+rVV10 search for a saddle in VASP, with the guest's vibrations and any trials of other spin states there (63 atoms): 5,950 s on 32 vCPUs (AMD EPYC).", "single points in VASP, with any trials of other spin states, by r²SCAN+rVV10, rev-vdW-DF2, RPBE+D3(0), 3 runs (62 to 63 atoms): 5,250 to 28,189 s each on 16 vCPUs (AMD EPYC).", "single points in VASP, with any trials of other spin states, by r²SCAN+rVV10, HSE06+D3(BJ), 3 runs (62 to 63 atoms): 4,155 to 10,153 s each on 32 vCPUs (AMD EPYC).", "single points in VASP, with any trials of other spin states, by r²SCAN+rVV10, HSE06+D3(BJ), 3 runs (1 atoms): 98 to 176 s each on 8 vCPUs (AMD EPYC, Intel Xeon).", "single points in VASP, with any trials of other spin states, by r²SCAN+rVV10 (62 atoms): 8,805 s on 16 vCPUs (AMD EPYC).", "single points in VASP, with any trials of other spin states, by r²SCAN+rVV10, rev-vdW-DF2, RPBE+D3(0) (1 atoms): 173 s on 8 vCPUs (Intel Xeon).", "single points in VASP, with any trials of other spin states, by r²SCAN+rVV10 (1 atoms): 49 s on 8 vCPUs (AMD EPYC)."]}